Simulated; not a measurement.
{"formula": "AgRh(SO4)2", "space_group": "C2/m", "property": "surface energy and band edges", "of": {"face": "(1 1 0)", "termination": "half a plane of O, with S at 1.51 Å, half a plane of O at 1.85 Å and 2 O at 2.02 Å beneath it as cut"}, "method": {"name": "r²SCAN on a slab, with HSE06 for the band edges that are marked so", "program": "dft", "known_error": "In our tests on ten faces, ionisation energies were on average 0.4 eV off in HSE06 and 0.8 in r²SCAN, and up to 1.1 and 1.7 too low (MgO), and seven faces' affinities 0.3 and 0.4 eV off on average, and up to 0.9 and 1.2; the surface energy is untested."}, "notes": ["The band edges are the crystal's own, and leave out the face's states in the gap.", "The cut isn't flat, but goes round some atoms.", "The cut breaks 5.8 Ag–O (2.54 Å) and 5.8 Rh–O (2.04 Å) bonds per nm², for the two new faces together.", "The slab is bare and stoichiometric. A learned potential (PET-OMat) chose its cut and starting positions, from which r²SCAN relaxed it, with its middle held. A reconstruction may have been missed.", "The remaining notes are on the crystal's structure and ground state.", "r²SCAN puts Cu's and Ag's filled d levels too high, so such a compound's gap is typically 0.8 to 1.5 eV too narrow, and can close."], "caution": "Some of these results are doubtful; see the notes after them.", "structure": {"cell": {"a": 7.941, "b": 5.17, "c": 7.276, "beta": 93.01}, "sites": [["Ag", "2a", 0, 0, 0], ["Rh", "2c", 0, 0, 0.5], ["S", "4i", 0.3664, 0, 0.7134], ["O", "4i", 0.2534, 0, 0.5452], ["O", "4i", 0.2878, 0, 0.8874], ["O", "8j", 0.0211, 0.2646, 0.2943]], "relaxed_in": "r²SCAN", "starting_structure": "a calculated one from the Materials Project", "slab": {"atoms": 60, "thickness_A": 21.7, "surface_cell": {"a": 4.74, "b": 7.28, "gamma": 92.5}}}, "values": {"surface_energy_J_per_m2": 0.85, "ionisation_energy_eV": 8.54, "electron_affinity_eV": 6.94, "ionisation_energy_hse06_eV": 9.75, "electron_affinity_hse06_eV": 6.66, "gap_at_face_eV": 0.73, "filled_surface_states_above_valence_top_eV": 0.42, "empty_surface_states_below_conduction_bottom_eV": 0.44, "tensile_surface_stress_averaged_over_directions_N_per_m": 0.5, "outer_atoms_move_out_from_slab_middle_A": {"O": -0.17}}, "ground_state": {"method": "r²SCAN", "program": "dft", "energy_above_hull_meV_per_atom": 0, "magnetic_order": "none"}, "notes_on_the_results": {"notes": ["The surface stress isn't converged with thickness: a thinner slab gives 0.8 N/m."]}, "run_times": {"this_property": ["The learned potential PET-OMat, first guess at the structure, which DFT may not use (12 atoms): 7 s on 4 vCPUs (Intel Xeon).", "The learned potential PET-OMat, screening and relaxations of candidate slabs, 3 runs (at most 128 atoms): from 66 s (1 face) to 9.1 min (12 faces) on 16 vCPUs, summing to 13 min.", "r²SCAN relaxation in a fixed cell, 6 runs (cell with vacuum): from 49 s (72 atoms, 8 k-points, 7 steps) to 1.7 min (60 atoms, 20 k-points, 8 steps) on 16 vCPUs (Intel Xeon), summing to 6.5 min.", "r²SCAN single point, 10 runs: from 16 s (24 atoms, 60 k-points) to 77 s (60 atoms, 24 k-points, cell with vacuum) on 16 vCPUs (Intel Xeon), summing to 6.4 min.", "r²SCAN single point, 2 runs (12 atoms): 19 s (192 k-points) and 27 s (234 k-points) on 4 vCPUs (Intel Xeon).", "r²SCAN single point with band energies, 3 runs (cell with vacuum): from 70 s (72 atoms, 15 k-points, bands at 29 k-points) to 85 s (72 atoms, 18 k-points, bands at 18 k-points) on 16 vCPUs (Intel Xeon), summing to 3.8 min.", "r²SCAN single point with band energies, 2 runs (12 atoms, bands at 1 k-point): 8 s (64 k-points) and 8 s (48 k-points) on 4 vCPUs (Intel Xeon).", "HSE06 single point with band energies (12 atoms, 64 k-points, bands at 5 k-points): 37 s on 16 vCPUs (Intel Xeon).", "HSE06 single point, 3 runs (cell with vacuum): from 2.1 min (48 atoms, 6 k-points) to 4.2 min (48 atoms, 8 k-points) on 16 vCPUs (Intel Xeon), summing to 8.9 min.", "Together these used 10 vCPU-hours.", "These runs were for 3 cuts of its faces together."]}}